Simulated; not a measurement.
{"step": "Hf(NH3)Cl2* → Hf(HCl)(NH2)Cl*", "face": "HfN(100)", "about": "Part of a network of reactions for the thermal atomic layer deposition of HfN on itself. The slab was cut from the crystal at rev-vdW-DF2's lattice (a = 4.529 Å), and is 6.9 Å thick, with its lowest 50% of atoms held and Hf and N outermost. In rev-vdW-DF2 it had the lowest surface energy of 6 endings with the film's own formula, of 6 low-index faces that aren't polar, each in its smallest cell. In rev-vdW-DF2's tests of this slab with Cl, CO and an adatom, a finer k-mesh than the energies' moved an energy of adsorption by up to 0.02 eV (1.1%), a wider cell (where the site was the same) by 0.01 eV (0.6%), and more held layers by 0.07 eV (3.0%), where the percentages are of those energies' mean size. Its low work function can bring the program's warning of density in the vacuum, but 7.5 Å more vacuum moved the energies of NH₃, NH₂ and Br by at most 0.001 eV (0.1% of their binding). Vibrations are taken on a rigid slab, so by the reduced mass the stretch of a bond to one of its N, other than H's, can be a quarter or more too low.", "method": "Plane-wave PAW DFT in our DFT code. rev-vdW-DF2 made the structures and vibrations, from starts that learned potentials proposed, and r²SCAN+rVV10, optB88-vdW and RPBE are single points on those structures. optB88-vdW is close kin to rev-vdW-DF2, so their agreement shows little, and RPBE has no dispersion, so it binds large fragments too weakly. A star marks what is adsorbed. Each fragment is alone in its cell on a clean face, where a film that grows is crowded and rough. Energies are electronic, with no zero-point energy unless they say so. The slab is Hf40N40, with its lowest 40 atoms held, in a cell of 1.03 nm² by 25 Å, with a dipole correction. Its k-mesh is 2×2 shifted for structures and 3×3 for energies, which are extrapolated from a Gaussian smearing of 0.2 eV. Each energy had a search for lower electronic states. rev-vdW-DF2's also tested for a magnet, and the other methods have spin only where it found one. Wavenumbers are with the slab held still, so by the reduced mass the stretch of a bond to one of its atoms is too low, by up to about half where that atom is much the lighter. Reactants and products are each at their lowest found, and apart, from runs that aren't among those timed here. Atoms count as bonded within 1.22 times the sum of their covalent radii plus 0.1 Å, and hollows of different stacking aren't told apart.", "search": "The learned potential PET-MAD began 36 scans and 80 guesses with the bonds half made, and refined the lowest, which it also tried at 24 other places. Another learned potential climbed from 32 copies of the lowest tops. DFT tried 1 of the lowest paths, and a lower one may exist. Moves between sites and conformers are taken to be faster than the step. One calculator jumped between all these structures, which is the likely cause of any warning on its trajectory's energy.", "known_errors": ["Against 15 barriers of small molecules on Ru, Rh, Ir and NiAl, derived from measurements (three are those of functionals that match molecular beams, one of them RPBE), the mean absolute error was 0.41 eV (46% of the mean size) in rev-vdW-DF2, 0.50 (55%) in r²SCAN+rVV10, 0.35 (39%) in optB88-vdW and 0.16 (18%) in RPBE. On average rev-vdW-DF2 put the 7 from the gas 0.56 eV (77%) too low, the 5 splittings on the surface 0.29 eV (31%) too low and the 3 recombinations 0.28 eV (22%) too high. In rev-vdW-DF2, 29 differences between them of over 0.2 eV (0.87 on average) were 58% off, and 86% had the right sign. So rev-vdW-DF2 missed our pass mark (0.2 eV and 25%, with differences under 50% off and 85% right in sign). RPBE met it. Trends between faces are barely tested. No measured case had a halogen, a precursor or a large ligand, or was on Mo or a silicide.", "In all 26 whole reactions that were checked against tabulated enthalpies (of metal halides, carbonyls and RuO₄), all four methods put the way from the gaseous precursor to the film too far uphill, by a mean 1.6 to 1.9 eV a molecule (47% to 57% of the mean size). Their spread doesn't show this error, and how it's shared among the steps is unknown.", "A random 162 steps were searched again on PET-MAD alone, about three times as hard and from another seed. In rev-vdW-DF2 its top was over 0.1 eV lower (about 14% of a typical barrier) in 24, and that much higher in 11. Only 10 of the lower ones were converged saddles that lead to the products, and those were at most 0.5 eV lower.", "As a test of the program alone, VASP made r²SCAN+rVV10 single points on the same structures for 1099 steps of smaller fragments without spin. Its barriers differed from our DFT code's by a mean 0.004 eV (0.6% of their mean size), and by at most 0.03."], "outcome": "On the lowest proposed path DFT couldn't converge this step's saddle, so the barrier is only an estimate, which may be too high or too low. The top is no stationary point: DFT relaxed it with its reacting coordinates held where PET-MAD's path was highest, and with springs on any other bond within the adsorbate that was about to part. ", "reaction_energy_eV": {"rev-vdW-DF2": 1.56, "r²SCAN+rVV10": 1.65, "optB88-vdW": 1.57, "RPBE": 1.56, "range": "0.09 eV, 6% of their mean size (0.09 eV without RPBE)", "signs": "agree"}, "in_rev-vdW-DF2": {"apart": {"Hf(NH3)Cl2*": "Hf to 4 Hf and 1 N; Cl to 1 Hf (×2)", "Hf(HCl)(NH2)Cl*": "Hf to 4 Hf and 1 N; Cl to 1 Hf; N to 1 Hf"}, "at_the_top": {"bonds_to_the_slab_Å": {"Hf1–N(s)": [2.09], "Hf1–Hf(s)": [3.11, 3.13, 3.13, 3.14], "Cl3–Hf(s)": [2.66], "N4–Hf(s)": [2.32]}, "own_bonds_Å": {"Hf1–Cl2": 2.86, "Hf1–Cl3": 2.5, "Hf1–N4": 2.19, "N4–H5": 1.03, "N4–H6": 1.03, "Cl2–H7": 1.3}, "bader_charge_e": -0.27, "bader_charges_e": {"Hf1": 1.17, "Cl2": -0.33, "Cl3": -0.74, "N4": -1.33, "H5": 0.33, "H6": 0.33, "H7": 0.31}, "work_function_eV": {"clean": 2.87, "with_it": 2.81}, "d_band_centre_of_the_bonded_atoms_when_clean_eV": 1.44, "largest_move_of_a_slab_atom_Å": 0.12, "wavenumbers_cm-1": "294i 17 71 71 81 98 102 113 162 177 206 271 358 448 454 638 652 1444 2675 3290 3373"}}, "run_times": ["a search for a fragment's poses with the learned potential PET-MAD (87 atoms): 412 s on 16 vCPUs (AMD EPYC).", "a search for a step's saddles with the learned potential PET-MAD (87 atoms): 2,948 s on 16 vCPUs (AMD EPYC).", "rev-vdW-DF2 search for a saddle and its ends in our DFT code, with the learned potential PET-MAD choosing the steps (87 atoms): 1,110 s on 16 vCPUs (AMD EPYC).", "rev-vdW-DF2 relaxation of a slab in our DFT code (80 atoms): 41 s on 16 vCPUs (AMD EPYC).", "rev-vdW-DF2 single point on a slab in our DFT code, with a search for lower electronic states, 3 runs (80 to 87 atoms): 50 to 641 s each on 16 vCPUs (AMD EPYC, Intel Xeon).", "r²SCAN+rVV10 single point on a slab in our DFT code, with a search for lower electronic states, 2 runs (80 to 87 atoms): 185 to 463 s each on 16 vCPUs (AMD EPYC).", "optB88-vdW single point on a slab in our DFT code, with a search for lower electronic states, 2 runs (80 to 87 atoms): 68 to 83 s each on 16 vCPUs (AMD EPYC).", "RPBE single point on a slab in our DFT code, with a search for lower electronic states, 2 runs (80 to 87 atoms): 60 to 92 s each on 16 vCPUs (AMD EPYC).", "searches for saddles and their ends with a learned potential, and not DFT (87 atoms): 45 s on one shared H100.", "rev-vdW-DF2 force constants of an adsorbate by finite differences in our DFT code, 2 runs (87 atoms): 295 to 927 s each on 16 vCPUs (AMD EPYC, Intel Xeon)."]}